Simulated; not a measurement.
{"formula": "SrPb3", "space_group": "Pm-3m", "property": "orbital make-up of the electronic states", "method": {"name": "r²SCAN, with Löwdin's projections of the states", "program": "our DFT code", "known_error": "In our tests on 61 crystals, our DFT code and VASP agreed within 0.05 eV on a centre and 1 point on a share nine times in ten, but another choice of orbitals often changes a share by 10 to 60% of itself, and typically moves a centre by 0.1 eV, or by 0.3 for an early metal's d and 0.7 for a metal's p."}, "notes": ["Our DFT code projects the states on free atoms' orbitals, made orthogonal by Löwdin's method, and our own script averages over energy, so counts and shares are approximate.", "A shell's centre is the mean energy of the middle 80% of its filled states, over all its element's atoms, and its marks are the means around their 10% and 90% points. Its count includes its share of the bonds, so a formally empty shell has one too.", "Energies are from the Fermi level, and states are counted down to −17 eV. A shell may have gaps between its marks, so its centre is a mean and needn't be a level. Weight in a distant band can pull a mark far out, and the centre too.", "Densities of states are of both spins, and are converged to about 5%, except beside narrow peaks and in dips. Those at the Fermi level are averaged over about 0.1 eV, so beside a steep edge they take in its tail.", "The rest of the states lies in shells that aren't named, such as most elements' outer s, or in no orbital, as between the atoms. Most metals' empty p shells aren't projected on, so their neighbours' counts and shares take in part of that weight.", "The empty d shell of Sr is projected on for the shares, and not for the counts.", "The d shell of Sr is wide enough to take in part of the neighbours' states, so its weight at the Fermi level can be too high.", "These states are calculated without spin–orbit coupling, which would split Pb 6p.", "The remaining notes are on the crystal's structure and ground state.", "A real form can lie above another if it is made at high pressure or temperature. DFT can also misrank two forms, as r²SCAN puts rutile above anatase, and hcp Co above bcc."], "caution": "The crystal's structure or ground state is in some doubt; see the notes after the results.", "values": {"filled_shells": {"Pb 6s": {"electrons_per_atom": 1.8, "centre_eV": -8.55, "lower_mark_eV": -10.3, "upper_mark_eV": -4.9}, "Pb 6p": {"electrons_per_atom": 2.6, "centre_eV": -2.22, "lower_mark_eV": -6.5, "upper_mark_eV": -0.7}}, "states_at_the_fermi_level_per_eV_per_atom": 0.25, "mean_states_per_eV_per_atom_in_ranges_from_the_fermi_level": {"−1.5 to 0 eV": 0.48, "−0.3 to 0 eV": 0.12, "0 to 0.3 eV": 0.71, "0 to 1.5 eV": 0.57}, "shares_at_the_fermi_level_percent": {"Pb 6p": 71, "Sr 4d": 20, "Pb 6s": 6, "the rest": 3}, "states_at_the_fermi_level_per_eV_per_atom_of_its_element": {"Sr 4d": 0.2, "Pb 6s": 0.021, "Pb 6p": 0.23}}, "structure": {"cell": {"a": 5.005}, "sites": [["Sr", "1a", 0, 0, 0], ["Pb", "3c", 0, 0.5, 0.5]], "relaxed_in": "r²SCAN", "starting_structure": "a measured one from the Crystallography Open Database"}, "ground_state": {"method": "r²SCAN", "program": "our DFT code", "energy_above_hull_meV_per_atom": 8, "magnetic_order": "none"}, "notes_on_the_results": {"notes": ["Within 1.5 eV of the Fermi level the density of states, per eV and atom and averaged over about 0.1 eV, is highest (0.87) at +0.25 eV. It stays above half of that from +0.08 to +1.23 eV. Within 1.5 eV of the Fermi level it is lowest (0.098) at −0.20 eV.", "The remaining notes are on the crystal's structure and ground state.", "The crystal's relaxation began in space group P4/mmm with 4 atoms in the primitive cell, and ended within 0.03 Å of the higher symmetry of space group Pm-3m.", "The crystal lies 8 meV per atom above another structure of this formula, one built by analogy with a form of SrPb₃, in space group R3m.", "Spin–orbit coupling takes the ground state's density of states at the Fermi level from 0.25 to 0.42 per eV per atom."]}, "run_times": {"this_property": ["Our DFT code, r²SCAN single point with density of states, 2 runs (4 atoms, 7×7×7 k-mesh, 13×13×13 k-mesh for the density of states): 20 to 40 s each on 4 vCPUs.", "Of these, the runs added for the analysis of the shells (methods run: r²SCAN) used 80 vCPU-seconds.", "Of these, the runs added for the analysis of the Fermi level (methods run: r²SCAN) used 2.7 vCPU-minutes.", "A calculation may also rest on runs that weren't added for it."]}}